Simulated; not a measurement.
{"formula": "BaGa2GeS6", "space_group": "P1", "property": "piezoelectric response", "method": {"name": "r²SCAN, from the Berry phases and stresses of strained cells, the Born charges and the vibrations at Γ, at 0 K", "program": "dft", "known_error": "In our tests of r²SCAN on three crystals like wurtzite, d₃₃ was 2 to 20% from the measured one, and a soft crystal's coefficients, or those whose electrons' and atoms' parts largely cancel, can be much further off."}, "notes": ["The coefficients are the independent ones of one domain, in Voigt's notation, with x along a and y in the plane of a and b. e is for a held strain, and d for a free crystal. Both change sign in the inverted crystal.", "The remaining notes are on the crystal's structure and ground state.", "The gap in r²SCAN is typically 20 to 30% too narrow, by our tests."], "values": {"largest_longitudinal_e_C_per_m2": 0.7, "largest_longitudinal_d_pC_per_N": 16.6, "largest_shear_d_pC_per_N": 31.7, "size_of_hydrostatic_d_pC_per_N": 5.9, "largest_longitudinal_g_mV_m_per_N": 140, "largest_thickness_coupling_k2_percent": 5.3, "largest_shear_thickness_coupling_k2_percent": 7.1, "largest_clamped_film_e31f_C_per_m2": 0.46, "largest_harvesting_figure_GPa": 1.7, "e_C_per_m2": {"e11": 0.0, "e12": 0.02, "e13": -0.04, "e14": 0.18, "e15": 0.28, "e16": -0.04, "e21": -0.09, "e22": 0.27, "e23": 0.15, "e24": 0.07, "e25": 0.21, "e26": 0.08, "e31": 0.1, "e32": 0.02, "e33": 0.42, "e34": 0.23, "e35": 0.04, "e36": 0.17}, "d_pC_per_N": {"d11": 1.4, "d12": -1.5, "d13": -2.4, "d14": 4.5, "d15": 27.4, "d16": -9.0, "d21": -2.7, "d22": 4.9, "d23": -0.4, "d24": 0.1, "d25": 16.1, "d26": 4.3, "d31": -1.2, "d32": -1.3, "d33": 7.5, "d34": 13.4, "d35": -7.3, "d36": 8.8}}, "structure": {"cell": {"a": 6.245, "b": 6.287, "c": 6.389, "alpha": 99.55, "beta": 102.36, "gamma": 99.21}, "sites": [["Ba", "1a", 0, 0, 0], ["Ga", "1a", 0.2026, 0.4759, 0.5876], ["Ga", "1a", 0.4652, 0.6126, 0.174], ["Ge", "1a", 0.6181, 0.1887, 0.4479], ["S", "1a", 0.1296, 0.5603, 0.2535], ["S", "1a", 0.2946, 0.1356, 0.5388], ["S", "1a", 0.4277, 0.7439, 0.8619], ["S", "1a", 0.5659, 0.2763, 0.1216], ["S", "1a", 0.748, 0.8777, 0.4159], ["S", "1a", 0.8837, 0.4138, 0.7164]], "relaxed_in": "r²SCAN", "starting_structure": "a calculated one from the Materials Project"}, "ground_state": {"method": "r²SCAN", "program": "dft", "energy_above_hull_meV_per_atom": 0, "magnetic_order": "none"}, "notes_on_the_results": {"notes": ["Elastic constants, with the atoms free and no field: C₁₁ = 72.5, C₁₂ = 20.4, C₁₃ = 12.3, C₂₂ = 69.2, C₂₃ = 21.4, C₃₃ = 72.4, C₄₄ = 21.1, C₅₅ = 11.4 and C₆₆ = 18.0 GPa, among others.", "The longitudinal e is largest in size along (x, y, z) = (0.39, 0.51, 0.77), at +0.70 C/m². Of that, −0.41 comes from the electrons with the atoms held, and +1.11 from the atoms' shifts.", "A plate's most nearly longitudinal thickness vibration has a coupling k² of up to 5.3%, with the plate's normal along (x, y, z) = (0.38, 0.49, 0.78). Along it, the static permittivity with the cell held is 13.8, and the stiffness against stretching is 71 GPa. A shear thickness vibration's k² is up to 7.1%, with the normal along (x, y, z) = (0.99, 0.06, −0.14). Its motion is along (x, y, z) = (0.10, −0.43, 0.90), with an e of 0.30 C/m² in size and a stiffness at zero field of 9.8 GPa. The static permittivity along that normal is 13.2.", "In a film that its substrate holds in the plane, the transverse coefficient e₃₁,f, which is the charge on its faces for a stretch in the plane, is up to 0.46 C/m² in size, with the film's normal along (x, y, z) = (0.97, 0.00, 0.26). With that normal, e₃₁,f is −0.46 C/m² for a stretch along (x, y, z) = (−0.22, −0.50, 0.84), against +0.03 for one across that. Of the −0.46, +0.35 comes from the electrons with the atoms held, and −0.81 from the atoms' shifts. The harvesting figure e₃₁,f²/ε is up to 1.7 GPa, with the normal along (x, y, z) = (0.97, −0.06, 0.23), where the film's relative permittivity is 13.7.", "In size, the largest longitudinal d is 16.6 pC/N, along (x, y, z) = (−0.71, −0.24, 0.66). The largest voltage coefficient g of a plate with electrodes on its faces, which is d over the free crystal's permittivity, both along its normal, is 140 mV m/N, along (x, y, z) = (−0.69, −0.23, 0.69). The largest shear coefficient of any cut is 31.7 pC/N in size, with the field along (x, y, z) = (0.97, 0.23, −0.06), and the shear in a plane that contains the field. The hydrostatic coefficient, which is the polarisation that an equal pressure on all sides gives, is 5.9 pC/N in size."]}, "run_times": {"this_property": ["r²SCAN DFPT Γ-point phonons, permittivity and Born charges with their ground state (10 atoms, 48 k-points, further k-points of its own for the field's response): 5 s on one H100 GPU.", "r²SCAN single point with Berry-phase polarisation, 13 runs (10 atoms, 4×4×4 k-mesh): 17 to 24 s each on 4 vCPUs (AMD EPYC), summing to 4.4 min.", "Together these used 18 vCPU-minutes and 5 s of an H100."]}}